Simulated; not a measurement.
{"formula": "Tb3SbO7", "space_group": "Cmcm", "property": "refractive index and optical absorption", "method": {"name": "r²SCAN by independent particles, moved to HSE06's gap, without excitons, local fields, phonons or spin–orbit coupling", "program": "our DFT code"}, "notes": ["If p, d or f levels of Sb form a band edge, spin–orbit coupling mixes them, which can brighten a weak or forbidden transition, though not one that parity forbids, and can shrink the spread between polarisations. The 4f electrons of Tb are held in the core, so every transition from or to them is missing, and the real crystal can absorb light below these onsets.", "The remaining notes are on the crystal's structure and ground state.", "Tb is calculated as trivalent, with its 4f electrons held in the core, so their moment and levels are left out. Its PAW file is pslibrary's, regenerated with an added f projector that was set by agreement with VASP.", "Tb's filled 4f level can really lie above the anions' bands, and narrow the gap greatly.", "The gap in r²SCAN is usually too narrow, unless a real 4f level lies inside it.", "The ground state's values with spin–orbit coupling are our DFT code's without it, plus the changes that VASP finds in r²SCAN, since our DFT code can't add it with our PAW files that hold 4f electrons in the core."], "caution": "The crystal's structure or ground state is in some doubt; see the notes after the results.", "values": {"refractive_index_at_long_wavelengths": 1.93, "electronic_permittivity": 3.74, "refractive_index_at_589_nm": 1.96, "refractive_index_at_589_nm_by_polarisation": {"along a": 1.97, "along b": 1.97, "along c": 1.96}, "birefringence_at_long_wavelengths": 0.01, "birefringence_at_589_nm": 0.01, "abbe_number": 45, "onset_of_direct_absorption_at_1_per_μm_eV": 5.18, "onset_above_band_gap_eV": 0.5, "onset_of_direct_absorption_at_10_per_μm_eV": 5.97, "direct_absorption_at_589_nm_per_μm": 0, "efficiency_of_an_ideal_solar_cell_0.5_μm_thick_by_direct_absorption_percent": 0.0}, "structure": {"cell": {"a": 7.447, "b": 10.536, "c": 7.49}, "sites": [["Tb", "4a", 0, 0, 0], ["Tb", "8g", 0.2338, 0.2663, 0.25], ["Sb", "4b", 0, 0.5, 0], ["O", "4c", 0, 0.1365, 0.25], ["O", "4c", 0, 0.4324, 0.25], ["O", "4c", 0, 0.8701, 0.25], ["O", "16h", 0.1955, 0.3759, 0.5299]], "relaxed_in": "r²SCAN", "starting_structure": "a calculated one from the Materials Project"}, "ground_state": {"method": "r²SCAN", "program": "our DFT code", "energy_above_hull_meV_per_atom": 0, "magnetic_order_without_4f_moments": "none"}, "notes_on_the_results": {"notes": ["Every transition is moved up by 1.01 eV, which makes the least direct gap 4.99 eV, as in HSE06. The band gap in HSE06 is 4.68 eV, and without phonons nothing is absorbed between the two.", "The transition across r²SCAN's least direct gap, at Γ, is weak: its Kane energy 2|p|²/m is 0.79 eV, as a mean over polarisations (2.4 along a, 0.00 along b and 0.00 along c). That is summed over the 2 transitions within about 0.03 eV of the lowest. The first transition at that point whose mean Kane energy is 1 eV or more lies 0.23 eV higher.", "Some polarisation reaches 1 per μm at 5.04 eV, and at 5.55 eV all of them do, a spread of 0.50 eV. By axis, it is first reached at 5.04 eV along a, 5.55 eV along b and 5.22 eV along c.", "Up to 12 eV, the mean ε₂, smoothed, has peaks of 4.7 at 8.4 eV and 6.4 at 10.5 eV.", "The onsets share the error of HSE06's gap. In our tests on crystals other than halides to which it gave 4 to 6 eV, HSE06 missed 14 measured band gaps by 0.4 eV on average, nearly always too narrow, and 28 edges of absorption by as much, either way.", "The remaining notes are on the crystal's structure and ground state.", "Learned potentials relaxed some other structures of this formula and put them higher, and DFT didn't calculate them, so one may still be lower."], "on_the_method": {"known_error": "We have no test with 4f electrons held in the core, and in our tests on 54 other crystals with direct gaps over 1.2 eV, it missed the refractive index measured below the gap by 3% on average."}}, "run_times": {"this_property": ["Our DFT code, HSE06 single point with band energies (22 atoms, 3×3×3 k-mesh, bands at 5 k-points): 2.3 min on 16 vCPUs (AMD EPYC).", "Our DFT code, r²SCAN single point with independent-particle optics, 2 runs (22 atoms, 60 k-points): 34 s (1 k-point for the optics, 68 empty bands) and 14 min (95 empty bands) on 4 vCPUs (AMD EPYC).", "Together these used 93 vCPU-minutes."]}}